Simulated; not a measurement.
{"formula": "Bi4Ti3O12", "space_group": "Pc", "property": "surface energy and band edges", "of": {"face": "(0 1 1)", "terminations": ["O (out of Bi2O2), with O at 0.96 Å beneath it as cut", "2 O, with Bi2O2 at 0.26 Å, Bi2O (out of Bi2O2) at 0.69 Å and Bi2O2 at 1.21 Å beneath it as cut"]}, "method": {"name": "r²SCAN on a slab", "program": "dft"}, "notes": ["The cut isn't flat, but goes round some atoms.", "The slab's two sides differ, so its energy and stress are their means, and any pair of numbers is in the order of the terminations.", "The slab is bare and stoichiometric. A learned potential (PET-OMat) chose its cut.", "The values leave out spin–orbit coupling.", "The remaining notes are on the crystal's structure and ground state.", "With spin–orbit coupling a gap in r²SCAN is usually too narrow, so it needn't be nearer the real one than the gap without."], "caution": "Some of these results are doubtful; see the notes after them.", "structure": {"cell": {"a": 16.789, "b": 5.41, "c": 5.464, "beta": 99.33}, "sites": [["Bi", "2a", 0, 0.227, 0], ["Bi", "2a", 0.154, 0.2712, 0.5815], ["Bi", "2a", 0.4459, 0.2464, 0.7437], ["Bi", "2a", 0.7114, 0.25, 0.8803], ["Ti", "2a", 0.3225, 0.2508, 0.2317], ["Ti", "2a", 0.5814, 0.2524, 0.3573], ["Ti", "2a", 0.8346, 0.252, 0.49], ["O", "2a", 0.0782, 0.4896, 0.8176], ["O", "2a", 0.0784, 0.01, 0.3177], ["O", "2a", 0.2183, 0.3041, 0.1861], ["O", "2a", 0.3347, 0.0352, 0.5378], ["O", "2a", 0.3584, 0.4838, 1.0006], ["O", "2a", 0.4656, 0.1856, 0.348], ["O", "2a", 0.5661, 0.4633, 0.6677], ["O", "2a", 0.6004, 0.0267, 0.1244], ["O", "2a", 0.6983, 0.3229, 0.4671], ["O", "2a", 0.8001, 0.0282, 0.2177], ["O", "2a", 0.8276, 0.4515, 0.8026], ["O", "2a", 0.9397, 0.191, 0.5527]], "relaxed_in": "r²SCAN", "starting_structure": "a calculated one from the Materials Project", "slab": {"atoms": 190, "thickness_A": 19.1, "surface_cell": {"a": 7.69, "b": 16.79, "gamma": 96.6}}}, "values": {"mean_surface_energy_J_per_m2": null, "ionisation_energy_eV": null, "electron_affinity_eV": null}, "ground_state": {"method": "r²SCAN", "program": "dft", "energy_above_hull_meV_per_atom": 0, "magnetic_order": "none"}, "notes_on_the_results": {"notes": ["As cut, the slab has an electric field inside, from a polar cut or from charge that passes between its sides, and it wasn't relaxed. Another termination of this face needn't have one. Such a field tilts a slab's levels, and makes its energy depend on its thickness. So its figures are unreliable, and none is given as a value.", "The cut breaks 8.6 Bi–O (2.19 to 2.56 Å) and 4.7 Ti–O (1.83 to 2.09 Å) bonds per nm², besides 1.6 Bi–O (2.74 to 2.78 Å) contacts, for the two new faces together.", "The remaining notes are on the crystal's structure and ground state.", "The ground state's band edges weren't searched for again with spin–orbit coupling, so its gap with that may be too wide.", "Without spin–orbit coupling, a wide gap in r²SCAN of an oxide of Bi is typically within about 10% of the measured edge of absorption."], "on_the_method": {"known_error": "None applies, since it gives no value."}}, "run_times": {"this_property": ["The learned potential PET-OMat, first guess at the structure, which DFT may not use (38 atoms): 11 s on 4 vCPUs (Intel Xeon).", "The learned potential PET-OMat, screening and relaxations of candidate slabs, 7 runs: from 9 s (at most 128 atoms) to 9.6 min (at most 128 atoms, 12 faces) on 16 vCPUs (AMD EPYC), summing to 28 min.", "r²SCAN single point, 26 runs: from 18 s (76 atoms, 3 k-points, cell with vacuum) to 8.8 min (38 atoms, 520 k-points) on 16 vCPUs, summing to 69 min.", "r²SCAN single point (38 atoms, 27 k-points): 52 s on 4 vCPUs (AMD EPYC).", "r²SCAN single point, 4 runs (cell with vacuum): from 11 min (190 atoms, 32 k-points) to 15 min (228 atoms, 24 k-points) on 32 vCPUs (AMD EPYC), summing to 52 min.", "r²SCAN relaxation in a fixed cell, 6 runs (3 k-points, cell with vacuum): from 53 s (76 atoms, 10 steps) to 6.4 min (228 atoms, 10 steps) on 16 vCPUs (AMD EPYC), summing to 14 min.", "r²SCAN single point with band energies, 4 runs: from 23 s (38 atoms, 30 k-points, bands at 1 k-point) to 7.4 min (228 atoms, 3 k-points, bands at 11 k-points, cell with vacuum) on 16 vCPUs (AMD EPYC), summing to 15 min.", "r²SCAN single point with band energies (38 atoms, 18 k-points, bands at 1 k-point): 35 s on 4 vCPUs (AMD EPYC).", "HSE06 single point with band energies (38 atoms, 30 k-points, bands at 4 k-points): 99 s on 32 vCPUs (AMD EPYC).", "HSE06 single point, 2 runs (76 atoms, 3 k-points, cell with vacuum): 26 to 28 min each on 16 vCPUs (AMD EPYC).", "Together these used 77 vCPU-hours.", "These runs were for 10 cuts of its faces together."]}}